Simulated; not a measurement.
{"property": "XPS core-level shifts at a defect", "host": "monoclinic HfO₂", "formula": "HfO2", "space_group": "P2_1/c", "defect": "C on a site of O next to Ta on a site of Hf", "symbol": "C_O–Ta_Hf(+3)", "charge": 3, "series": ["Core-level shifts of Ta in monoclinic HfO₂", "Core-level shifts of C in monoclinic HfO₂", "Core-level shifts of the host's atoms around a guest on a site of O next to Ta on a site of Hf in monoclinic HfO₂"], "method": "Every value is calculated by DFT, and not measured, in the plane-wave PAW program VASP 6.6.1. The cell has 144 sites, on a lattice from r²SCAN in our DFT code, with one mean-value k-point, a cutoff of 410 eV and the PAW files C, Hf_sv_GW, O and Ta_pv. The start is the lowest state of this charge in an earlier search of many sites, shapes and spins, in r²SCAN and HSE06. Its relaxation is in the meta-GGA r²SCAN, as a closed shell. That state's bonds, charges and core levels are used to choose at most three atoms, within 5.5 Å of the defect. On that structure, r²SCAN, the screened hybrid HSE06 and the GGA PBEsol give each one's binding energy as the difference of two total energies (ΔSCF), without and with a whole core hole. Its electron leaves the cell, the valence electrons relax, and the atoms and the other core electrons are held. The hole has no spin, and there is no spin–orbit coupling. Such an energy holds a constant of the PAW file, so only its shift is given, from a reference in the same supercell. Our own code aligns each cell with the perfect one by its far atoms' core levels, and takes out the potential of a charged defect's images, as Kumagai and Oba's point charges (Phys. Rev. B 89, 195205) in the crystal's calculated static permittivity. Bader charges are from critic2, with the smooth valence density summed in the whole density's basins, so they can differ from all-electron ones. The warm-ups start from neutral atoms' density, which in a charged cell draws a harmless warning from VASP's mixer (BRMIX).", "definitions": "A positive shift is to a higher binding energy. It's that between two peaks of one sample, with one Fermi level, in the limit of few defects. A defect that moves the Fermi level also moves all the peaks together, which isn't counted. A charged defect's own potential is counted, with no screening by free carriers or by a nearby defect of the other sign. The initial-state part is from the Kohn–Sham core level in the ground state, and the screening part is the rest, which is negative where the electrons screen the hole better than at the reference. The final state is the one that an SCF with a closed shell reached, and there are no satellites, widths or intensities. Few atoms lie beside a dilute defect, so a shift doesn't show that its peak could be seen. A small v is a vacancy.", "lab_check": "This method missed its lab check, whose mark was a mean miss of 25%. On 36 shifts of a host's atom with one or two known bonds changed, r²SCAN's mean miss was 0.63 eV, or 56% of the measured shifts' mean size (59% in HSE06 and 52% in PBEsol). Of the 34 that were measured at 0.3 eV or more, it gave 33 the right sign and 1 almost no shift, but it gave the smaller shift of Si–H in silicon the wrong sign. All are lines of O, C, Si, Ge or As, so no metal's line was checked, and none was measured at a lone defect in a bulk crystal. They are of the same bond at a surface, at an interface or in a film, where its strain, screening and charge differ. Our shift was too large in 13 of the 14 where our defect was charged (mostly O–H), and too small in 15 of the 22 where it was neutral. On 6 shifts between two forms of a guest, mostly in heavily doped or implanted samples, r²SCAN's mean miss was 2.55 eV (89%), with every sign right. Most of that miss is from two shifts in SiO₂ between forms of opposite charge, which it made about 2.5 times too large.", "known_error": "In our tests in r²SCAN, a cell about twice as large moved 35 shifts at 16 charged defects by a mean 0.02 eV (1.5% of their mean size) and at most 0.08, and 12 shifts at 6 neutral ones by a mean 0.04 eV (6%) and at most 0.15, at a deep defect in silicon. A cutoff of 600 eV with harder PAW files for the light elements moved 20 shifts by a mean 0.01 eV (0.7%). Like atoms' core levels in the perfect cells differ by up to 0.04 eV, and mostly by under 0.01, so a shift of under 0.1 eV means little. Searching 61 defects again, with three times the random moves, found a lower state at 7 of their 183 stable charges (4%).", "notes": ["In our test on one pair of gas molecules, the frozen core of this PAW file for Ta made the Ta 4f shift 16% larger than all-electron ΔSCF's in PySCF."], "lines": [{"line": "Ta 4f", "atom": "Ta1", "which": "the defect's own Ta", "neighbours_in_r²SCAN": "6 O at 1.96 to 2.29 Å and 1 C at 2.03 Å", "Bader_charge_in_r²SCAN_e": 2.68, "against": "the line of Ta_Hf(+1) in the same crystal", "shift_eV": {"r²SCAN": -0.36, "HSE06": -0.43, "PBEsol": -0.3}, "agreement_between_methods": "The three methods agree on the sign. They span 0.13 eV, or 36% of their mean size.", "parts_in_r²SCAN_eV": {"initial_state": -0.33, "screening": -0.03}, "alignment_and_images_included_in_r²SCAN_eV": 0.38, "reference_sites_in_r²SCAN": [{"neighbours": "7 O at 1.94 to 2.21 Å", "Bader_charge_e": 2.94}]}, {"line": "C 1s", "atom": "C2", "which": "the defect's own C", "neighbours_in_r²SCAN": "2 O at 1.52 Å, 1 Ta at 2.03 Å and 2 Hf at 2.37 to 2.80 Å", "Bader_charge_in_r²SCAN_e": 0.03, "against": "the line of C_i(+4) in the same crystal", "shift_eV": {"r²SCAN": -5.73, "HSE06": -5.72, "PBEsol": -5.38}, "agreement_between_methods": "The three methods agree on the sign. They span 0.35 eV, or 6% of their mean size.", "parts_in_r²SCAN_eV": {"initial_state": -4.86, "screening": -0.87}, "alignment_and_images_included_in_r²SCAN_eV": -0.26, "reference_sites_in_r²SCAN": [{"neighbours": "4 O at 1.39 to 1.43 Å and 4 Hf at 2.61 to 2.81 Å", "Bader_charge_e": 2.1}]}, {"line": "O 1s", "atom": "O4", "which": "the O whose bonds the defect changes most, or one of several such, which is on or near a site of its own, 1.5 Å from the nearest part of the defect", "neighbours_in_r²SCAN": "1 C at 1.52 Å, 1 Ta at 2.11 Å and 2 Hf at 2.33 to 2.51 Å", "Bader_charge_in_r²SCAN_e": -1.16, "against": "the line of O on the same kind of site in the perfect crystal", "shift_eV": {"r²SCAN": 2.27, "HSE06": 2.34, "PBEsol": 2.22}, "shift_from_the_mean_line_of_all_its_sites_eV": {"r²SCAN": 2.03, "HSE06": 2.08, "PBEsol": 1.98}, "agreement_between_methods": "The three methods agree on the sign. They span 0.12 eV, or 5% of their mean size.", "parts_in_r²SCAN_eV": {"initial_state": 2.44, "screening": -0.17}, "alignment_and_images_included_in_r²SCAN_eV": 0.51, "reference_sites_in_r²SCAN": [{"share": 0.5, "neighbours": "4 Hf at 2.14 to 2.25 Å", "Bader_charge_e": -1.35, "shift_from_the_mean_eV": 0.24}, {"is_this_atom's": true, "share": 0.5, "neighbours": "3 Hf at 2.04 to 2.14 Å", "Bader_charge_e": -1.29, "shift_from_the_mean_eV": -0.24}]}], "structure_in_r²SCAN": {"shape": "One Ta lies 0.40 Å from a 7-fold site of Hf, with 6 O at 1.96 to 2.29 Å and 1 C at 2.03 Å. One C lies 0.97 Å from a 3-fold site of O, with 2 O at 1.52 Å, 1 Ta at 2.03 Å and 2 Hf at 2.37 to 2.80 Å. Those two atoms are 2.03 Å apart. The site of O that holds C is of kind 2 of 2, which has 3 Hf at 2.04 to 2.14 Å in the perfect crystal.", "largest_force_eV_per_Å": 0.03, "triplet_above_the_closed_shell_at_this_structure_and_k_point_eV": 2.74, "nearest_and_most_shifted_atoms": {"columns": "atom, x, y and z (Å from the defect's middle), Bader charge (e), and initial-state shift (eV; C 1s, Hf 4f, O 1s and Ta 4f) from its own site in the perfect crystal, or for one of the defect's own atoms from its reference", "rows": ["Ta1 -0.877 -0.509 -0.050 +2.68 -0.33", "C2 0.877 0.509 0.050 +0.03 -4.86", "O3 0.440 0.536 1.504 -1.19 +2.43", "O4 1.176 -0.983 0.065 -1.16 +2.44", "O5 -1.197 -1.894 -1.401 -1.30 +1.22", "O6 -2.089 0.691 0.974 -1.31 +1.25", "O7 -1.561 0.618 -1.590 -1.33 +1.41", "O8 -1.521 -1.924 1.252 -1.32 +1.05", "Hf9 2.506 2.178 -0.350 +2.60 +0.39", "O10 3.172 0.712 1.047 -1.32 +0.49", "Hf11 2.048 -0.814 2.223 +2.65 +0.93", "O12 3.485 0.631 -1.594 -1.35 +0.44", "O13 1.188 3.571 0.332 -1.29 +0.55", "O14 -3.833 -1.500 0.300 -1.30 +0.67", "Hf15 -0.102 1.797 -2.673 +2.63 +0.79", "Hf16 -2.784 -3.090 -0.437 +2.65 +0.58", "O17 3.396 -1.978 1.167 -1.34 +0.87"]}, "references": {"C_i(+4)": "One C lies between the sites, with 4 O at 1.39 to 1.43 Å and 4 Hf at 2.61 to 2.81 Å. Of the host's other atoms, these have drawn apart: Hf–O from 2.14 to 2.90 Å, O–Hf from 2.16 to 2.97 Å and Hf–O from 2.14 to 2.81 Å.", "Ta_Hf(+1)": "One Ta lies on a 7-fold site of Hf, with 7 O at 1.94 to 2.21 Å."}, "primitive_cell_Å": ["5.1136 0.0000 -0.0068", "0.0000 5.1816 0.0000", "-0.8647 0.0000 5.2237"], "supercell_matrix": [[-1, 2, -1], [1, 2, 1], [2, -1, -1]], "nearest_image_Å": 12.4}, "run_times": ["r²SCAN relaxation in VASP, with core levels and a triplet's single point, 3 runs (144 to 145 atoms): 564 to 1,242 s each on 16 vCPUs (AMD EPYC).", "r²SCAN relaxation of the perfect cell in VASP, with core levels and Bader charges (144 atoms): 341 s on 16 vCPUs (AMD EPYC).", "r²SCAN single point in VASP, and its Bader charges in critic2, 4 runs (144 to 145 atoms): 195 to 274 s each on 16 vCPUs (AMD EPYC, Intel Xeon).", "r²SCAN single points without a core hole and with each, in VASP, from a semilocal warm-up, 4 runs (144 to 145 atoms): 415 to 891 s each on 16 vCPUs (AMD EPYC, Intel Xeon).", "HSE06 single point without a core hole, in VASP, from a semilocal warm-up, 4 runs (144 to 145 atoms): 1,096 to 2,085 s each on 16 vCPUs (AMD EPYC, Intel Xeon).", "HSE06 single point with a core hole, in VASP, from a semilocal warm-up, 7 runs (144 to 145 atoms): 1,254 to 2,264 s each on 16 vCPUs (AMD EPYC, Intel Xeon).", "PBEsol single points without a core hole and with each, in VASP, from a semilocal warm-up, 4 runs (144 to 145 atoms): 272 to 915 s each on 16 vCPUs (AMD EPYC).", "PBEsol single point without a core hole, in VASP, from a semilocal warm-up (144 atoms): 222 s on 16 vCPUs (AMD EPYC)."]}